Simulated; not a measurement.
{"step": "SiBr3CH3* → SiBr3* + CH3*", "face": "NbSi₂(10-12)", "about": "Part of a network of reactions for the thermal atomic layer deposition of NbSi2 on itself. The slab was cut from the crystal at rev-vdW-DF2's lattice (a = 4.810, c = 6.607 Å), and is 7.6 Å thick, with its lowest 52% of atoms held and Si outermost. In rev-vdW-DF2 it had the lowest surface energy, by only 1 to 3%, of 24 endings of 6 low-index faces that aren't polar, each in its smallest cell, at chemical potentials midway between those of the film's equilibria with its two neighbouring solids. In rev-vdW-DF2's tests of this slab with Cl, CO and an adatom, a finer k-mesh than the energies' moved an energy of adsorption by up to 0.006 eV (0.5%), a wider cell (where the site was the same) by 0.01 eV (1.0%), and more held layers by 0.03 eV (2.5%), where the percentages are of those energies' mean size.", "method": "Plane-wave PAW DFT in our DFT code. rev-vdW-DF2 made the structures and vibrations, from starts that learned potentials proposed, and r²SCAN+rVV10, optB88-vdW and RPBE are single points on those structures. optB88-vdW is close kin to rev-vdW-DF2, so their agreement shows little, and RPBE has no dispersion, so it binds large fragments too weakly. A star marks what is adsorbed. Each fragment is alone in its cell on a clean face, where a film that grows is crowded and rough. Energies are electronic, with no zero-point energy unless they say so. The slab is Nb27Si60, with its lowest 45 atoms held, in a cell of 1.53 nm² by 27.5 Å, with a dipole correction. Its k-mesh is 2×2 shifted for structures and 3×3 shifted for energies, which are extrapolated from a Gaussian smearing of 0.2 eV. Each energy had a search for lower electronic states. rev-vdW-DF2's also tested for a magnet, and the other methods have spin only where it found one. Wavenumbers are with the slab held still, so by the reduced mass the stretch of a bond to one of its atoms is too low, by up to about half where that atom is much the lighter. Reactants and products are each at their lowest found, and apart, from runs that aren't among those timed here. For a metal complex that any cycle doses, a whole silane, H2, O2, O3 and N2O, that is only among the forms in which it lands from the gas. Free molecules and solids were relaxed in rev-vdW-DF2 too, in cells and meshes of their own, and each method has one cutoff for them and the slab. Atoms count as bonded within 1.22 times the sum of their covalent radii plus 0.1 Å, and hollows of different stacking aren't told apart.", "search": "The learned potential PET-MAD began 36 scans and 80 guesses with the bonds half made, and refined the lowest. Another learned potential climbed from 32 copies of the lowest tops. DFT tried 4 of the lowest paths, and a lower one may exist. Moves between sites and conformers are taken to be faster than the step. One calculator jumped between all these structures, which is the likely cause of any warning on its trajectory's energy.", "known_errors": ["Against 15 barriers of small molecules on Ru, Rh, Ir and NiAl, derived from measurements (three are those of functionals that match molecular beams, one of them RPBE), the mean absolute error was 0.41 eV (46% of the mean size) in rev-vdW-DF2, 0.50 (55%) in r²SCAN+rVV10, 0.35 (39%) in optB88-vdW and 0.16 (18%) in RPBE. On average rev-vdW-DF2 put the 7 from the gas 0.56 eV (77%) too low, the 5 splittings on the surface 0.29 eV (31%) too low and the 3 recombinations 0.28 eV (22%) too high. In rev-vdW-DF2, 29 differences between them of over 0.2 eV (0.87 on average) were 58% off, and 86% had the right sign. So rev-vdW-DF2 missed our pass mark (0.2 eV and 25%, with differences under 50% off and 85% right in sign). RPBE met it. Trends between faces are barely tested. No measured case had a halogen, a precursor or a large ligand, or was on Mo or a silicide.", "A random 162 steps were searched again on PET-MAD alone, about three times as hard and from another seed. In rev-vdW-DF2 its top was over 0.1 eV lower (about 14% of a typical barrier) in 24, and that much higher in 11. Only 10 of the lower ones were converged saddles that lead to the products, and those were at most 0.5 eV lower.", "As a test of the program alone, VASP made r²SCAN+rVV10 single points on the same structures for 1099 steps of smaller fragments without spin. Its barriers differed from our DFT code's by a mean 0.004 eV (0.6% of their mean size), and by at most 0.03."], "outcome": "On the lowest proposed path DFT couldn't converge this step's saddle, so the barrier is only an estimate, which may be too high or too low. The top is no stationary point: DFT relaxed it with its reacting coordinates held where PET-MAD's path was highest, and with springs on any other bond within the adsorbate that was about to part. Its distances from the slab were held too, as a first relaxation slid away from that point or was otherwise unsound. ", "reaction_energy_eV": {"rev-vdW-DF2": -0.83, "r²SCAN+rVV10": -0.78, "optB88-vdW": -0.72, "RPBE": -0.36, "range": "0.47 eV, 70% of their mean size (0.11 eV without RPBE)", "signs": "agree"}, "in_rev-vdW-DF2": {"apart": {"SiBr3CH3*": "Br to 1 Nb", "SiBr3*": "Si to 1 Nb; Br to 1 Nb", "CH3*": "C to 1 Nb and 1 Si; H to 1 Nb"}, "at_the_top": {"bonds_to_the_slab_Å": {"C1–Si(s)": [2.03], "Si5–Si(s)": [2.44], "Br7–Si(s)": [2.75], "Br7–Nb(s)": [2.76], "Br8–Nb(s)": [2.75]}, "own_bonds_Å": {"C1–H2": 1.09, "C1–H3": 1.09, "C1–H4": 1.1, "Si5–Br6": 2.31, "Si5–Br7": 2.77, "Si5–Br8": 2.69}, "bader_charge_e": -1.19, "bader_charges_e": {"C1": -0.6, "H2": 0.01, "H3": 0.04, "H4": 0.04, "Si5": 0.93, "Br6": -0.59, "Br7": -0.51, "Br8": -0.52}, "work_function_eV": {"clean": 4.98, "with_it": 5.08}, "d_band_centre_of_the_bonded_atoms_when_clean_eV": 0.64, "largest_move_of_a_slab_atom_Å": 0.25, "wavenumbers_cm-1": "76i 9i 28 34 40 66 82 101 128 133 156 205 257 313 360 374 664 794 1051 1337 1402 2920 3005 3096", "structure_Å": "C1 0.00 0.00 1.78; H2 0.48 0.92 1.43; H3 -0.90 0.11 2.39; H4 0.75 -0.60 2.33; Si5 -0.88 2.56 2.25; Br6 -2.00 3.71 3.90; Br7 -3.15 1.04 1.80; Br8 1.07 4.40 2.11; Si(s) -0.48 -0.91 0.03; Si(s) -1.26 3.34 -0.03; Nb(s) -2.20 0.97 -0.79; Si(s) -4.52 -0.28 -0.19; Nb(s) 1.11 4.53 -0.63"}}, "notes": ["SiBr3CH3* is taken as it lands from the gas, with no full bond from its Si to the slab. A form with one may be much lower, and may be the one in which it lands on another face.", "Past the top further bonds part, to give CH3* + SiBr2* + Br*, so the path doesn't end at the equation's products, and any backward rate follows only from detailed balance.", "In RPBE the reactant lies above the free molecule at this structure, so that method's rates here mean little."], "run_times": ["a search for a fragment's poses with the learned potential PET-MAD (95 atoms): 889 s on 16 vCPUs (Intel Xeon).", "a search for a step's saddles with the learned potential PET-MAD (95 atoms): 6,324 s on 16 vCPUs (Intel Xeon).", "rev-vdW-DF2 search for a saddle and its ends in our DFT code, with the learned potential PET-MAD choosing the steps, 2 runs (95 atoms): 847 to 4,947 s each on 16 vCPUs (AMD EPYC).", "rev-vdW-DF2 relaxation of a slab in our DFT code (87 atoms): 33 s on 16 vCPUs (AMD EPYC).", "rev-vdW-DF2 single point on a slab in our DFT code, with a search for lower electronic states, 3 runs (87 to 95 atoms): 26 to 580 s each on 16 vCPUs (AMD EPYC, Intel Xeon).", "r²SCAN+rVV10 single point on a slab in our DFT code, with a search for lower electronic states, 2 runs (87 to 95 atoms): 167 to 276 s each on 16 vCPUs (AMD EPYC, Intel Xeon).", "optB88-vdW single point on a slab in our DFT code, with a search for lower electronic states, 2 runs (87 to 95 atoms): 63 to 141 s each on 16 vCPUs (AMD EPYC, Intel Xeon).", "RPBE single point on a slab in our DFT code, with a search for lower electronic states, 2 runs (87 to 95 atoms): 39 to 49 s each on 16 vCPUs (AMD EPYC).", "searches for saddles and their ends with a learned potential, and not DFT (95 atoms): 8 s on one shared H100.", "rev-vdW-DF2 relaxation of a held top in our DFT code, with the learned potential PET-MAD choosing the steps (95 atoms): 390 s on 16 vCPUs (Intel Xeon).", "rev-vdW-DF2 force constants of an adsorbate by finite differences in our DFT code, 2 runs (95 atoms): 399 to 1,016 s each on 16 vCPUs (AMD EPYC, Intel Xeon)."]}